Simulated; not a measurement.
{"material": "GaGeTe on InSe", "family": "stacked monolayers of unlike semiconductors", "design": {"first": "InSe", "second": "GaGeTe"}, "what": "The band offsets of one monolayer on another. The barrier for an electron is the second sheet's conduction edge less the first's, and for a hole the first's valence edge less the second's. Where a sheet's two faces are of different elements, the one named last faces the other sheet. A polar sheet's free structure may be given either way up. No sheet's stability was tested. Structures are Cartesian, in Å.", "method": "Each free sheet is relaxed in r²SCAN+rVV10 within its structure type, after a rough relaxation in PBEsol. Its band edges against the vacuum are HSE06's, with r²SCAN's shift by spin–orbit coupling. A slightly strained common cell, relaxed in r²SCAN+rVV10, adds the dipole that joining makes. It stands for a twisted or incommensurate stack, on which the spacing and binding depend. The sheets' mixing of states and screening of each other are left out, as are excitons, and an alloy is one ordered cell. All is in VASP, without spin polarisation.", "check_against_measurements": {"summary": "No barrier for electrons was scored against a measurement in this family. Five between dichalcogenides of Mo, W or Pt were missed by 0.07 eV on average (Baranowski 2017, Li 2021, Catanzaro 2023, Zhao 2024, Zhang 2025). The one that was found for another sheet, from MoS₂ into BN, is converted from two measurements for holes that disagree (Xing 2020, Huberich 2026), and the calculation is 1.3 eV under their mean. The barrier for holes failed its check, mostly through doubtful measurements that it missed by up to 2.8 eV, as from WSe₂ into SnS₂ (Zribi 2019). It was 0.4 to 0.5 eV too small into BN from three dichalcogenides (Ulstrup 2019, Sushko 2020, Magorrian 2022), and 0.4 too large from MoSe₂ into PbI₂ (Xiao 2020). From WS₂ into GaS it is 0.97 eV, against 0.58 for stoichiometric GaS and 0.92 for a sulphur-poor film (Lu 2021). The least change below is a guess from those misses. No binding energy was checked.", "properties": {"barrier for electrons": {"bar": "unchecked", "least_change_taken_as_resolved": "0.6 eV"}}, "failed": {"barrier for holes": "an error in a change of 1.12 eV, against a bar of 0.35 and 1.07 for predicting no change, mostly through three doubtful measurements among nine"}}, "caution": "Some of these results are doubtful; see the notes after them.", "first": {"name": "InSe", "formula": "InSe", "structure_type": "like GaSe, with pairs of bonded cations", "edges_against_the_facing_vacuum_eV": {"r2SCAN": {"valence": -6.247, "conduction": -4.191}, "HSE06": {"valence": -6.51, "conduction": -4.098}, "HSE06_with_spin_orbit_shift": {"valence": -6.481, "conduction": -4.092}}, "edges_in_this_cell's_zone": ["0.26 Å⁻¹ from Γ", "Γ"], "gap_eV": 2.388, "least_direct_gap_eV": 2.426, "vacuum_rise_from_far_to_facing_side_eV": 0.0, "before_relaxing": {"symbols": ["Se", "In", "In", "Se"], "cell": [[4.0348, 0.0, 0.0], [-2.0174, 3.494239, 0.0], [0.0, 0.0, 19.238218]], "positions": [[0.0, 2.329493, 7.0], [0.0, 0.0, 8.199109], [0.0, 0.0, 11.039109], [0.0, 2.329493, 12.238218]]}, "relaxed": {"symbols": ["Se", "In", "In", "Se"], "cell": [[4.011502, 0.0, 0.0], [-2.005751, 3.474063, 0.0], [0.0, 0.0, 19.338105]], "positions": [[-0.0, 2.316042, 7.0], [-0.0, 0.0, 8.276036], [-0.0, 0.0, 11.062069], [-0.0, 2.316042, 12.338105]]}}, "second": {"name": "GaGeTe", "formula": "GaGeTe", "structure_type": "a honeycomb of Ge between two of GaTe", "edges_against_the_facing_vacuum_eV": {"r2SCAN": {"valence": -5.167, "conduction": -3.912}, "HSE06": {"valence": -5.391, "conduction": -3.722}, "HSE06_with_spin_orbit_shift": {"valence": -5.299, "conduction": -3.714}}, "edges_in_this_cell's_zone": ["0.07 Å⁻¹ from Γ", "Γ"], "gap_eV": 1.585, "least_direct_gap_eV": 1.588, "vacuum_rise_from_far_to_facing_side_eV": 0.0, "before_relaxing": {"symbols": ["Ga", "Ge", "Te", "Ge", "Ga", "Te"], "cell": [[4.131088, 0.0, 0.0], [-2.065544, 3.577627, 0.0], [0.0, 0.0, 22.272338]], "positions": [[0.0, 0.0, 14.005395], [0.0, 0.0, 11.530852], [0.0, 2.385085, 15.272338], [2.065544, 1.192542, 10.741486], [2.065544, 1.192542, 8.266943], [0.0, 2.385085, 7.0]]}, "relaxed": {"symbols": ["Ga", "Ge", "Te", "Ge", "Ga", "Te"], "cell": [[4.049257, 0.0, 0.0], [-2.024629, 3.50676, 0.0], [0.0, 0.0, 22.171237]], "positions": [[0.0, 0.0, 13.910005], [0.0, 0.0, 11.484491], [0.0, 2.33784, 15.171237], [2.024629, 1.16892, 10.686745], [2.024629, 1.16892, 8.261232], [0.0, 2.33784, 7.0]]}}, "alignment": "type II, with electrons in InSe and holes in GaGeTe, 1.33 eV apart", "barriers_from_first_into_second_eV": {"electron": 0.256, "hole": -1.059}, "stack": {"principal_strains": [[0.0047, 0.0047], [-0.0047, -0.0047]], "spacing_A": 3.659, "rigid_binding_meV_per_A2": 12.08, "rise_of_second_sheet_by_the_dipole_eV": -0.123, "before_relaxing": {"symbols": ["Se", "In", "In", "Se", "Se", "In", "In", "Se", "Se", "In", "In", "Se", "Se", "In", "In", "Se", "Se", "In", "In", "Se", "Se", "In", "In", "Se", "Se", "In", "In", "Se", "Ga", "Ge", "Te", "Ge", "Ga", "Te", "Ga", "Ge", "Te", "Ge", "Ga", "Te", "Ga", "Ge", "Te", "Ge", "Ga", "Te", "Ga", "Ge", "Te", "Ge", "Ga", "Te", "Ga", "Ge", "Te", "Ge", "Ga", "Te", "Ga", "Ge", "Te", "Ge", "Ga", "Te", "Ga", "Ge", "Te", "Ge", "Ga", "Te"], "cell": [[10.663499, 0.0, 0.0], [5.33175, 9.234862, 0.0], [0.0, 0.0, 30.938342]], "positions": [[10.663499, 6.156575, 7.0], [12.186856, 7.915596, 8.276036], [12.186856, 7.915596, 11.062069], [10.663499, 6.156575, 12.338105], [9.901821, 2.198777, 7.0], [11.425178, 3.957798, 8.276036], [11.425178, 3.957798, 11.062069], [9.901821, 2.198777, 12.338105], [6.855107, 4.837309, 7.0], [8.378464, 6.59633, 8.276036], [8.378464, 6.59633, 11.062069], [6.855107, 4.837309, 12.338105], [6.093428, 0.879511, 7.0], [7.616785, 2.638532, 8.276036], [7.616785, 2.638532, 11.062069], [6.093428, 0.879511, 12.338105], [3.046714, 3.518043, 7.0], [4.570071, 5.277064, 8.276036], [4.570071, 5.277064, 11.062069], [3.046714, 3.518043, 12.338105], [7.616785, 8.795107, 7.0], [3.808393, 1.319266, 8.276036], [3.808393, 1.319266, 11.062069], [7.616785, 8.795107, 12.338105], [14.471892, 7.475841, 7.0], [0.0, 0.0, 8.276036], [0.0, 0.0, 11.062069], [14.471892, 7.475841, 12.338105], [13.258535, 6.76633, 17.028337], [13.258535, 6.76633, 19.453851], [12.496856, 4.567553, 15.767105], [10.973499, 6.326575, 20.251597], [10.973499, 6.326575, 22.67711], [12.496856, 4.567553, 23.938342], [9.450142, 8.085596, 17.028337], [9.450142, 8.085596, 19.453851], [8.688463, 5.886819, 15.767105], [7.165106, 7.645841, 20.251597], [7.165106, 7.645841, 22.67711], [8.688463, 5.886819, 23.938342], [10.211821, 4.127798, 17.028337], [10.211821, 4.127798, 19.453851], [9.450142, 1.929021, 15.767105], [7.926784, 3.688043, 20.251597], [7.926784, 3.688043, 22.67711], [9.450142, 1.929021, 23.938342], [6.403428, 5.447064, 17.028337], [6.403428, 5.447064, 19.453851], [5.641749, 3.248287, 15.767105], [4.118392, 5.007309, 20.251597], [4.118392, 5.007309, 22.67711], [5.641749, 3.248287, 23.938342], [7.165106, 1.489266, 17.028337], [7.165106, 1.489266, 19.453851], [11.735177, 8.525351, 15.767105], [4.88007, 1.049511, 20.251597], [4.88007, 1.049511, 22.67711], [11.735177, 8.525351, 23.938342], [3.356714, 2.808532, 17.028337], [3.356714, 2.808532, 19.453851], [2.595035, 0.609755, 15.767105], [11.735177, 2.368777, 20.251597], [11.735177, 2.368777, 22.67711], [2.595035, 0.609755, 23.938342], [0.31, 0.17, 17.028337], [0.31, 0.17, 19.453851], [4.880071, 7.206085, 15.767105], [14.020213, 8.965107, 20.251597], [14.020213, 8.965107, 22.67711], [4.880071, 7.206085, 23.938342]]}, "relaxed": {"symbols": ["Se", "In", "In", "Se", "Se", "In", "In", "Se", "Se", "In", "In", "Se", "Se", "In", "In", "Se", "Se", "In", "In", "Se", "Se", "In", "In", "Se", "Se", "In", "In", "Se", "Ga", "Ge", "Te", "Ge", "Ga", "Te", "Ga", "Ge", "Te", "Ge", "Ga", "Te", "Ga", "Ge", "Te", "Ge", "Ga", "Te", "Ga", "Ge", "Te", "Ge", "Ga", "Te", "Ga", "Ge", "Te", "Ge", "Ga", "Te", "Ga", "Ge", "Te", "Ge", "Ga", "Te", "Ga", "Ge", "Te", "Ge", "Ga", "Te"], "cell": [[10.663499, 0.0, 0.0], [5.33175, 9.234862, 0.0], [0.0, 0.0, 31.18102]], "positions": [[10.663569, 6.157074, 7.0], [12.184457, 7.915998, 8.26885], [12.174342, 7.918457, 11.057173], [10.666683, 6.158548, 12.341772], [9.902391, 2.200323, 7.006711], [11.427252, 3.960876, 8.268064], [11.43856, 3.97164, 11.055616], [9.911685, 2.204928, 12.295424], [6.854468, 4.838223, 7.00307], [8.380138, 6.594798, 8.26934], [8.382771, 6.584461, 11.058635], [6.855779, 4.841673, 12.343029], [6.093628, 0.880457, 7.002916], [7.615512, 2.639686, 8.269061], [7.605784, 2.646678, 11.058476], [6.094034, 0.88605, 12.335817], [3.048341, 3.517526, 7.003664], [4.570369, 5.276839, 8.270788], [4.572496, 5.272704, 11.06573], [3.051972, 3.510544, 12.337494], [7.617906, 8.794162, 7.004041], [3.808764, 1.318614, 8.269913], [3.811855, 1.319713, 11.06097], [7.613812, 8.780811, 12.318249], [14.470313, 7.474815, 7.004509], [0.000216, -0.00122, 8.265997], [0.000192, -0.005726, 11.047137], [14.456718, 7.480782, 12.319121], [13.247469, 6.761482, 17.256004], [13.26512, 6.762718, 19.68344], [12.485042, 4.567053, 15.978498], [10.978223, 6.324519, 20.489048], [10.97868, 6.333753, 22.911551], [12.500405, 4.572084, 24.180647], [9.440614, 8.079206, 17.253341], [9.455411, 8.083002, 19.682515], [8.67737, 5.884836, 15.972475], [7.169576, 7.641841, 20.489002], [7.170559, 7.652251, 22.911725], [8.692308, 5.890742, 24.180619], [10.199486, 4.130251, 17.257941], [10.216211, 4.126506, 19.684477], [9.433696, 1.920379, 16.013715], [7.930828, 3.684383, 20.489846], [7.932041, 3.694192, 22.912082], [9.453971, 1.93302, 24.18102], [6.397011, 5.436956, 17.257477], [6.409706, 5.441459, 19.683899], [5.631368, 3.243921, 15.971821], [4.123604, 5.005256, 20.49066], [4.123682, 5.014696, 22.912503], [5.645229, 3.252373, 24.180547], [7.142564, 1.483031, 17.259575], [7.166592, 1.485924, 19.685086], [11.731771, 8.515381, 15.976756], [4.882376, 1.04766, 20.489948], [4.884059, 1.056081, 22.912037], [11.738687, 8.529973, 24.180633], [3.347055, 2.811825, 17.258829], [3.362315, 2.809285, 19.684475], [2.5915, 0.621291, 15.993998], [11.739697, 2.366956, 20.488546], [11.739991, 2.375933, 22.911659], [2.597847, 0.613964, 24.180891], [0.303519, 0.163545, 17.264179], [0.316493, 0.166624, 19.687013], [4.885843, 7.199182, 15.993746], [14.023989, 8.962775, 20.488273], [14.025166, 8.971987, 22.911493], [4.883866, 7.211006, 24.180904]]}}, "notes_on_the_results": {"warnings": ["One barrier is too near zero for this method to settle the type of alignment."]}, "run_times": ["r²SCAN+rVV10 relaxation of a free sheet in VASP, on 8×8 k-points, 2 runs (4 to 6 atoms): 367 to 556 s each on 16 vCPUs (AMD EPYC).", "r²SCAN and HSE06 bands of a free sheet in VASP, on 12×12 k-points, 2 runs (4 to 6 atoms): 353 to 1,013 s each on 16 vCPUs (AMD EPYC).", "r²SCAN bands of a free sheet with spin–orbit coupling in VASP, on 24×24 k-points, 2 runs (4 to 6 atoms): 362 to 667 s each on 16 vCPUs (AMD EPYC).", "r²SCAN+rVV10 search for the stack's spacing in VASP, on 2×2 k-points (70 atoms): 5,183 s on 60 vCPUs (AMD EPYC).", "r²SCAN+rVV10 relaxation of the stack in VASP, on 2×2 k-points (70 atoms): 2,082 s on 60 vCPUs (AMD EPYC).", "r²SCAN+rVV10 energy and dipole of the stack in VASP, on 2×2 k-points (70 atoms): 1,136 s on 60 vCPUs (AMD EPYC).", "r²SCAN+rVV10 energy and dipole of the stack's lower sheet in VASP, on 2×2 k-points (28 atoms): 330 s on 60 vCPUs (AMD EPYC).", "r²SCAN+rVV10 energy and dipole of the stack's upper sheet in VASP, on 2×2 k-points (42 atoms): 595 s on 60 vCPUs (AMD EPYC)."]}